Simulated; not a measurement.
{"formula": "RhRuF6", "space_group": "P312", "property": "magnetic ordering temperature, exchange couplings and magnons", "method": {"name": "r²SCAN fit to collinear orders' energies, with a classical Monte Carlo", "program": "The DFT code and UppASD 6.0.2", "known_error": "On insulators in our tests, it came within a quarter of the measured ordering temperature for 8 of 17, and was mostly too high."}, "notes": ["These values belong to the calculated collinear order, which may well not be the real one, and another order would have others.", "The couplings are from the energies of collinear orders, with the relaxed crystal held. 18 runs were made, in cells of up to 32 atoms. The k-meshes have 48 to 144 points.", "The model leaves out anisotropy, which can hold a collinear order against a small gain.", "The Curie–Weiss temperature is much rougher than an ordering temperature, and can have the wrong sign where couplings compete.", "A coupling's neighbours are the number of such pairs that an atom of its first site has, on average.", "With the same couplings, quantum spins S would have mean-field and Curie–Weiss temperatures (S + 1)/S times as large as these classical ones.", "The remaining notes are on the crystal's structure and ground state.", "r²SCAN can choose the wrong magnetic order, or give one to a crystal that really has none."], "caution": "Some of these results are doubtful; see the notes after them.", "values": {"neel_temperature_K": null, "mean_field_temperature_K": null, "curie_weiss_temperature_K": -0.19, "model_keeps_the_order": false, "magnon_bandwidth_meV": null, "mean_spins_with_what_they_induce_μB": {"Ru": 1.0}, "chief_couplings": [{"pair": "Ru–Ru", "distance_Å": 4.57, "neighbours": 2, "spins": "opposed", "J_meV": -0.43}, {"pair": "Ru–Ru", "distance_Å": 4.84, "neighbours": 6, "spins": "67% opposed", "J_meV": -0.04}, {"pair": "Ru–Ru", "distance_Å": 6.66, "neighbours": 6, "spins": "33% opposed", "J_meV": 0.19}, {"pair": "Ru–Ru", "distance_Å": 6.66, "neighbours": 6, "spins": "33% opposed", "J_meV": -0.01}]}, "structure": {"cell": {"a": 4.84, "c": 4.57}, "sites": [["Rh", "1a", 0, 0, 0], ["Ru", "1d", "1/3", "2/3", 0.5], ["F", "6l", 0.3438, 0.0057, 0.2476]], "relaxed_in": "r²SCAN", "starting_structure": "a calculated one from the Alexandria database"}, "ground_state": {"method": "r²SCAN", "program": "dft", "energy_above_hull_meV_per_atom": 18, "magnetic_order": "antiferromagnetic", "kind_of_order_is_decided_in_this_method": false}, "notes_on_the_results": {"notes": ["They are fitted to E = −Σ J e·e over pairs of unit vectors, so a positive J favours parallel spins. There are 6 couplings, out to 9.1 Å, which take in those of longer bonds. Of the couplings, 2 are too small to tell from none, and taken as none. The fit misses the energies by 0.01 meV per spin, where those energies span 1.2 meV per spin.", "All of one atom's couplings add up to: Ru +1.29 meV. In such a sum each counts as positive where it favours this order. In the model, parallel spins lie 0.67 meV per spin above this order, with the structure held.", "Cooled in UppASD, the model ends in a spiral or canted state, 0.28 meV per spin below this order. That gain is 30.4% of the cooled state's energy. In that state the Ru–Ru pairs at 6.66 Å that are opposed in this order have a mean cosine of +0.40, and the Ru–Ru pairs at 6.66 Å that are parallel in this order have a mean cosine of +0.40.", "In a classical Monte Carlo (UppASD) the cooled state orders at 4.9 K, against 7.1 K in mean field. Since that state isn't the collinear order that was calculated, neither of its temperatures is given as a value.", "The remaining notes are on the crystal's structure and ground state.", "The crystal lies 18 meV per atom above another structure of this formula, one from OQMD in space group R-3.", "The magnetic order is undecided, since the lowest states are too close to rank with confidence.", "The gap depends on the order: in r²SCAN and on the same k-points, another state, with a net moment of 1.0 μB per formula unit, has a gap that is 0.13 eV narrower.", "Without a U, the gap in r²SCAN of a compound with moments on an open d shell can be several times too narrow.", "The ground state leaves out spin–orbit coupling, which is strong on Ru, and can change or remove the moments, and with them the order and any gap."]}, "run_times": {"this_property": ["r²SCAN single point, 16 runs (spin-polarised): from 9 s (16 atoms, 108 k-points) to 35 s (32 atoms, 48 k-points) on 16 vCPUs (AMD EPYC), summing to 6.1 min.", "r²SCAN single point, 2 runs (16 atoms, 144 k-points, spin-polarised): 25 to 31 s each on 4 vCPUs (AMD EPYC).", "UppASD, classical Heisenberg Monte Carlo temperature scan with the model's ground state (2 spins and 20 couplings per cell, supercells of some thousands of spins): 50 s on 16 vCPUs (Intel Xeon).", "Together these used 1.9 vCPU-hours."]}}